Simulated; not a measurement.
{"formula": "SrBiOsO6", "space_group": "P-31c", "property": "band gap", "method": {"name": "HSE06, without phonons or spin–orbit coupling", "program": "dft", "known_error": "In our tests HSE06 and r²SCAN disagreed on which magnets are half-metals, as on Co₂MnSi and Co₂FeSi, and we have no test of one spin's gap against measurement."}, "notes": ["HSE06 exaggerates a metal's splitting of the spins, and can make a half-metal of one that really has no such gap, or no moments.", "The calculation keeps the crystal's symmetry, so it could miss a gap that needs orbitals or charges to order, or atoms to pair.", "Spin–orbit coupling, which is left out, can open a gap in a partly filled 4d or 5d shell.", "An atomic sphere holds only a third to three quarters of a 4d or 5d ion's spin.", "The remaining notes are on the crystal's structure and ground state.", "Without a U, r²SCAN can turn an insulating oxide or halide with moments into a metal.", "The magnetic orders were compared without spin–orbit coupling, which is strong on Os, and can change which is lowest.", "r²SCAN can give a metal moments that are too large, or that the real one lacks, and can choose the wrong order."], "caution": "The crystal's structure or ground state is in some doubt; see the notes after the results.", "structure": {"cell": {"a": 5.592, "c": 10.158}, "sites": [["Sr", "2b", 0, 0, 0], ["Bi", "2c", "1/3", "2/3", 0.25], ["Os", "2d", "2/3", "1/3", 0.25], ["O", "12i", 0.0486, 0.3899, 0.6447]], "relaxed_in": "r²SCAN", "starting_structure": "a calculated one from the Alexandria database"}, "values": {"band_gap_eV": 0.0, "gap_of_one_spin_eV": 2.0, "sizes_of_the_largest_moments_within_atomic_spheres_μB": {"Os": 0.61}}, "ground_state": {"method": "r²SCAN", "program": "dft", "energy_above_hull_meV_per_atom": 24, "band_gap_eV": 0.0, "band_gap_with_spin_orbit_eV": 0.0, "magnetic_order": "ferromagnetic", "kind_of_order_is_decided_in_this_method": false}, "notes_on_the_results": {"notes": ["It is a half-metal in HSE06: the minority spin has a gap of 2.00 eV, with the Fermi level about 0.8 eV above the gap's lower edge.", "In r²SCAN it is a half-metal too.", "The remaining notes are on the crystal's structure and ground state.", "The magnetic order is undecided, since the lowest states are too close to rank with confidence.", "The Os ions lie on a symmetry axis and, by a rough count from the net moment, may have their d level partly filled. Uniform strains that split it led to no clearly lower state, but no run started from a Jahn–Teller distortion that alternates from ion to ion. So r²SCAN could have missed a gap that needs such a distortion, or an order of the orbitals or charges."]}, "run_times": {"this_property": ["HSE06 single point with band energies (18 atoms, 75 k-points, bands at 10 k-points, spin-polarised): 65 s on 16 vCPUs (AMD EPYC).", "HSE06 single point with band energies (18 atoms, 75 k-points, bands at 10 k-points, spin-polarised): 2.1 min on 32 vCPUs (Intel Xeon).", "PBEsol+U single point, 6 runs (18 atoms, 12 k-points, spin-polarised): 8 to 15 s each on 4 vCPUs (Intel Xeon), summing to 73 s.", "PBEsol+U search for the lowest filling of the orbitals (18 atoms, 12 k-points, spin-polarised, light settings): 89 s on 4 vCPUs (Intel Xeon).", "Together these used 96 vCPU-minutes."]}}